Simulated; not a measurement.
{"formula": "RbK2Tl3Cl6", "space_group": "C2/m", "property": "spin–orbit splittings at the band edges", "method": {"name": "r²SCAN with spin–orbit coupling", "program": "dft", "known_error": "In our tests on 11 semiconductors with no atom heavier than tellurium, r²SCAN's split-off energies were typically 5% under the measured ones (in Carrier and Wei, arXiv:cond-mat/0403409), while its gaps are usually too narrow, and its spin splittings have had only one test against measurement (Sakano et al., arXiv:1205.3005)."}, "notes": ["The bands, and so the gap, were made self-consistent with spin–orbit coupling, with no atom moved.", "The crystal has an inversion, which with time reversal keeps every level twofold, so no band's spins are split.", "Coordinates of k are in the reciprocal axes of the conventional cell.", "The remaining notes are on the crystal's structure and ground state.", "Without spin–orbit coupling, the gap in r²SCAN+rVV10 of a halide of Tl or Pb is typically about 10% too narrow.", "With spin–orbit coupling a gap in r²SCAN+rVV10 is usually too narrow, so it needn't be nearer the real one than the gap without."], "structure": {"cell": {"a": 19.613, "b": 4.476, "c": 9.025, "beta": 103.61}, "sites": [["Rb", "2a", 0, 0, 0], ["K", "4i", 0.3318, 0, 0.6632], ["Tl", "2c", 0, 0, 0.5], ["Tl", "4i", 0.3342, 0, 0.1681], ["Cl", "4i", 0.1692, 0, 0.58], ["Cl", "4i", 0.1704, 0, 0.0946], ["Cl", "4i", 0.4945, 0, 0.7443]], "relaxed_in": "r²SCAN+rVV10", "starting_structure": "a calculated one from the Alexandria database"}, "values": {"r²SCAN_gap_without_the_coupling_eV": 4.07, "r²SCAN_gap_with_the_coupling_eV": 3.87, "valence_top_at": "zone-boundary point k = (1, 0, −0.5)", "conduction_bottom_at": "zone-boundary point k = (1, 0, −0.5)", "valence_spin_splitting_meV": 0, "valence_spin_splitting_coefficient_α_eV_Å": 0, "conduction_spin_splitting_meV": 0, "conduction_spin_splitting_coefficient_α_eV_Å": 0}, "ground_state": {"method": "r²SCAN+rVV10", "program": "dft", "energy_above_hull_meV_per_atom": 23, "magnetic_order": "none"}, "notes_on_the_results": {"notes": ["Without the coupling, the valence edge at the zone-boundary point k = (1, 0, −0.5) has three levels within 140 meV. With it, the second pair of levels there lies 139 meV lower than the first, and the third 141 meV lower. The closest fit to one threefold level has a split-off energy of under 1 meV. That doesn't count as a value, since unrelated levels can fit so small an energy by chance.", "Without the coupling, the conduction edge isn't a threefold level that lies clear of the other bands, so it gets no split-off energy."]}, "run_times": {"this_property": ["r²SCAN single point, 2 runs (12 atoms): 8 s (24 k-points) and 27 s (108 k-points) on 4 vCPUs (Intel Xeon).", "r²SCAN single point with band energies (12 atoms, 24 k-points, bands at 74 k-points): 12 s on 16 vCPUs (Intel Xeon).", "r²SCAN single point with band energies, 2 runs (12 atoms, 24 k-points): 17 s (bands at 37 k-points) and 26 s (bands at 40 k-points) on 4 vCPUs (Intel Xeon).", "r²SCAN+SOC single point with band energies (12 atoms, 24 k-points, with a search for the band edges over many further k-points): 17 s on 16 vCPUs (Intel Xeon).", "Together these used 13 vCPU-minutes."]}}